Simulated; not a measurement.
{"material": "amorphous Si₀.₉B₀.₁O₁.₉₅ on monolayer WSe₂", "family": "amorphous insulators on monolayer channels", "design": {"channel": "WSe2", "host": "Si", "guest": "B", "share": 0.1, "nitrogen": 0}, "what": "one periodic stack of amorphous Si₀.₉B₀.₁O₁.₉₅ and monolayer WSe₂, with two interfaces", "formula": "W12B4H8O90Se24Si40", "method": "A stack is periodic, with one perfect trigonal prismatic sheet of 12 formula units between the two faces of a film of the insulator. The film was melted and quenched alone by the learned potential PET-MAD, with every mass set to 25 u, and four hydrogens on each face, which extra anions balance (two H₂O in an oxide). Restraints kept it within 21 Å, the anions apart, and each hydrogen on an anion near its face. That potential, with D3's dispersion, laid the sheet on the film and set the stack's height. Then r²SCAN+rVV10 relaxed its atoms for up to about eight steps at Γ, and r²SCAN at one other k-point lined up the sheet and the film's middle by the potentials at their atoms. The insulator's edges are medians over 6 cells of the glass alone, which PET-MAD quenched and r²SCAN relaxed. They are from PBE0 with 1/ε∞ of exact exchange, in one snapshot of PET-MAD's zero-point and 300 K vibrations. The sheet is cut from the 2H crystal, as r²SCAN+rVV10 relaxes that. Its edges are the free sheet's in HSE06, each moved as spin–orbit coupling moves r²SCAN's. The code is our DFT code, but for the crystal, the spin–orbit shifts and the glass's ε∞, which are VASP's.", "check_against_measurements": {"summary": "This method failed its check, against 20 barriers for holes by photoemission on MoS₂ and WS₂ of one or more layers. A change of insulator was 1.31 eV off (root mean square), where 0.5 was allowed and predicting no change gives 1.28. The values were 1.0 eV off, and the worst, one each of TiO₂ and ZnO, 2.5 eV. Three changes of channel on silica were 0.95 eV off, against 0.57. Six conduction edges by internal photoemission were from 0.4 eV too low to 1.4 eV too high. These figures are from before hydrogen was tethered to the anions in the melt. The channel's gap, which the barrier for electrons subtracts, is unchecked, as are the density, the permittivity and the bonds.", "properties": {}}, "caveats": ["The barriers rest on the dipoles of the film's faces, which the potential and the assumed amount of hydrogen set, and the standard errors leave that out. The potential feels no long-range field, and nothing keeps a film unpolarised. So a stack's barriers are for the film's middle, between faces whose own can differ by 2 eV. An insulator that is grown on a sheet may meet it quite differently, and its screening of the sheet's gap isn't included.", "A stack has a gap if r²SCAN gives it over 0.3 eV at its one k-point. The others are averaged in, and the mean is unsound if they are the majority.", "By our own rule, a cell is partly crystallised if its cations' strongest Bragg peak is over half a perfect crystal's. Glassy ones have 0.15 to 0.4 of it, and some lie between.", "The hybrid's gaps of these glasses can miss those of real films by about 2 eV either way. Silica's is 9.9 eV against a measured 8.9 (Afanas'ev and Stesmans, 2000).", "The quick quench leaves defects in some films, such as molecules of water, or silicon with under four anions."], "against_photoemission": "This very pair wasn't compared. In the check's SiO₂ on multilayer WSe₂, the insulator's conduction edge over the channel's valence edge is 0.41 eV below one group's measured value. This design may miss by another amount.", "this_stack": {"electron_barrier_ev": 2.399, "hole_barrier_ev": 5.858, "r2scan_gap_at_one_k_point_ev": 2.287}, "mean_of_all_stacks": {"electron_barrier_ev": 2.631, "hole_barrier_ev": 5.627, "percent_with_a_gap": 93.75}, "partly_crystallised": false, "strongest_bragg_peak_of_the_cations": 0.184, "closest_pair_across_without_hydrogen": {"atoms": "Se–O", "angstrom": 2.96}, "hydrogens_on_no_anion": 0, "oxygens_with_two_or_more_hydrogens": 0, "silicons_with_under_four_anions": 1, "quench_ps": 13.8, "structure_from_learned_potential": {"lattice_angstrom": [[11.424, 0.0, 0.0], [-5.712, 9.894, 0.0], [0.0, 0.0, 28.73]], "sites_fractional": [["W", 0.1624, 0.6792, 0.0646], ["Se", 0.8293, 0.3467, 0.0066], ["Se", 0.829, 0.3461, 0.1225], ["W", 0.3289, 0.013, 0.064], ["Se", 0.9956, 0.6789, 0.0074], ["Se", 0.9952, 0.6796, 0.1222], ["W", 0.1621, 0.1805, 0.064], ["Se", 0.8286, 0.847, 0.0073], ["Se", 0.8294, 0.847, 0.1227], ["W", 0.3287, 0.513, 0.0644], ["Se", 0.9946, 0.1794, 0.0064], ["Se", 0.996, 0.1799, 0.1223], ["W", 0.496, 0.8467, 0.0641], ["Se", 0.162, 0.5131, 0.0065], ["Se", 0.1622, 0.5128, 0.1225], ["W", 0.4954, 0.3476, 0.0645], ["Se", 0.1614, 0.0121, 0.0063], ["Se", 0.1629, 0.0144, 0.1212], ["W", 0.6619, 0.6804, 0.0648], ["Se", 0.3293, 0.3472, 0.0063], ["Se", 0.3279, 0.346, 0.1223], ["W", 0.8284, 0.0135, 0.0648], ["Se", 0.4958, 0.6798, 0.0064], ["Se", 0.4949, 0.6802, 0.1223], ["W", 0.6631, 0.1799, 0.0645], ["Se", 0.3283, 0.8455, 0.0063], ["Se", 0.3298, 0.8473, 0.1216], ["W", 0.8286, 0.5125, 0.0647], ["Se", 0.4964, 0.1812, 0.007], ["Se", 0.495, 0.1796, 0.122], ["W", 0.9952, 0.8463, 0.0646], ["Se", 0.6631, 0.5144, 0.0069], ["Se", 0.662, 0.5134, 0.1225], ["W", 0.9955, 0.3462, 0.0645], ["Se", 0.6627, 0.0135, 0.0065], ["Se", 0.6615, 0.013, 0.1225], ["O", 0.466, 0.66, 0.28], ["O", 0.1464, 0.4832, 0.4169], ["O", 0.1574, 0.4688, 0.5049], ["O", 0.5191, 0.4666, 0.3075], ["Si", 0.7965, 0.673, 0.453], ["Si", 0.274, 0.8287, 0.3431], ["Si", 0.2689, 0.7775, 0.7541], ["O", 0.0008, 0.8174, 0.7453], ["O", 0.3881, 0.751, 0.6495], ["Si", 0.2193, 0.4493, 0.4581], ["O", 0.1779, 0.5089, 0.6739], ["Si", 0.4217, 0.4823, 0.7532], ["O", 0.5962, 0.0427, 0.8284], ["O", 0.8577, 0.5002, 0.6265], ["Si", 0.4856, 0.1062, 0.6315], ["O", 0.6081, 0.1612, 0.4939], ["Si", 0.1557, 0.4809, 0.7294], ["Si", 0.8874, 0.2797, 0.7768], ["O", 0.7346, 0.2976, 0.4295], ["O", 0.7395, 0.174, 0.7527], ["Si", 0.5359, 0.3972, 0.3544], ["O", 0.6042, 0.9252, 0.2623], ["O", 0.95, 0.2072, 0.3441], ["Si", 0.1968, 0.2326, 0.6056], ["O", 0.1361, 0.305, 0.5729], ["O", 0.3812, 0.5502, 0.4574], ["Si", 0.9303, 0.0594, 0.3576], ["O", 0.1827, 0.1024, 0.5767], ["Si", 0.8881, 0.4872, 0.5725], ["B", 0.6158, 0.202, 0.4493], ["O", 0.6773, 0.9087, 0.7775], ["Si", 0.7969, 0.4394, 0.4017], ["O", 0.4216, 0.8068, 0.7607], ["O", 0.0405, 0.0349, 0.2228], ["O", 0.8933, 0.7636, 0.4946], ["O", 0.1566, 0.7091, 0.6308], ["O", 0.8866, 0.3956, 0.809], ["O", 0.59, 0.0545, 0.6459], ["Si", 0.7129, 0.0582, 0.7929], ["Si", 0.2289, 0.8273, 0.2432], ["O", 0.4631, 0.455, 0.7019], ["O", 0.1177, 0.7246, 0.9012], ["B", 0.0636, 0.9799, 0.5745], ["O", 0.9953, 0.018, 0.3144], ["O", 0.5954, 0.7971, 0.6969], ["O", 0.8392, 0.0906, 0.6415], ["O", 0.818, 0.7621, 0.4059], ["O", 0.0988, 0.1703, 0.6513], ["O", 0.0105, 0.3502, 0.7409], ["O", 0.9424, 0.6308, 0.5465], ["Si", 0.1043, 0.3127, 0.3261], ["O", 0.775, 0.9467, 0.3669], ["O", 0.1272, 0.4648, 0.327], ["Si", 0.7549, 0.5158, 0.6604], ["O", 0.0779, 0.8704, 0.6584], ["O", 0.41, 0.8296, 0.326], ["O", 0.9935, 0.4327, 0.5729], ["O", 0.9075, 0.7589, 0.9171], ["O", 0.1565, 0.8552, 0.204], ["O", 0.8277, 0.6686, 0.6809], ["O", 0.3117, 0.9661, 0.3694], ["O", 0.3503, 0.3405, 0.6206], ["O", 0.7212, 0.1197, 0.5666], ["O", 0.8717, 0.5289, 0.8817], ["O", 0.7061, 0.4067, 0.7028], ["O", 0.4862, 0.4477, 0.3991], ["O", 0.8723, 0.1534, 0.8109], ["Si", 0.5327, 0.7588, 0.645], ["O", 0.5679, 0.7104, 0.3978], ["O", 0.3463, 0.7888, 0.2383], ["Si", 0.9705, 0.6915, 0.8821], ["O", 0.6202, 0.4791, 0.6308], ["O", 0.525, 0.1711, 0.5797], ["O", 0.188, 0.2952, 0.4538], ["O", 0.1344, 0.0118, 0.8087], ["O", 0.2447, 0.1067, 0.2784], ["O", 0.9352, 0.4739, 0.3755], ["O", 0.0169, 0.0784, 0.4047], ["Si", 0.46, 0.7984, 0.2771], ["O", 0.5291, 0.2466, 0.75], ["Si", 0.5837, 0.6187, 0.2865], ["Si", 0.6546, 0.2074, 0.5468], ["O", 0.9488, 0.9653, 0.5961], ["O", 0.4359, 0.3864, 0.7915], ["Si", 0.1025, 0.1046, 0.2725], ["O", 0.2148, 0.8378, 0.7947], ["Si", 0.1712, 0.2013, 0.4098], ["Si", 0.5595, 0.1348, 0.8615], ["Si", 0.2106, 0.8554, 0.6557], ["Si", 0.2401, 0.6298, 0.6353], ["O", 0.2054, 0.2939, 0.3623], ["Si", 0.1329, 0.4398, 0.5594], ["Si", 0.5266, 0.3153, 0.7986], ["O", 0.1776, 0.694, 0.3718], ["O", 0.8297, 0.5555, 0.4399], ["O", 0.2671, 0.449, 0.7511], ["Si", 0.9498, 0.8186, 0.6933], ["Si", 0.6973, 0.0352, 0.6146], ["O", 0.2514, 0.5674, 0.5868], ["Si", 0.0819, 0.8568, 0.7939], ["O", 0.6373, 0.6074, 0.4671], ["Si", 0.0951, 0.5304, 0.3729], ["O", 0.9747, 0.7493, 0.8306], ["O", 0.6911, 0.4352, 0.3627], ["O", 0.5071, 0.2177, 0.6699], ["O", 0.1874, 0.821, 0.2963], ["O", 0.4418, 0.2333, 0.3486], ["O", 0.631, 0.8721, 0.608], ["O", 0.1238, 0.2589, 0.2758], ["Si", 0.9476, 0.04, 0.6448], ["B", 0.5833, 0.2897, 0.7073], ["O", 0.4699, 0.192, 0.8363], ["Si", 0.3805, 0.1176, 0.3899], ["B", 0.9629, 0.754, 0.5322], ["Si", 0.7857, 0.4075, 0.846], ["Si", 0.5503, 0.7864, 0.7507], ["O", 0.268, 0.1378, 0.4165], ["Si", 0.5159, 0.5775, 0.4312], ["O", 0.5173, 0.6389, 0.769], ["O", 0.2614, 0.8507, 0.7076], ["O", 0.477, 0.0368, 0.9046], ["O", 0.4999, 0.1396, 0.4237], ["O", 0.6999, 0.7229, 0.3216], ["O", 0.3309, 0.984, 0.6298], ["O", 0.6586, 0.6355, 0.2371], ["O", 0.6757, 0.4296, 0.8172], ["Si", 0.4783, 0.467, 0.6454], ["Si", 0.7158, 0.7863, 0.3733], ["O", 0.059, 0.8719, 0.5523], ["O", 0.4968, 0.61, 0.6288], ["O", 0.7545, 0.3694, 0.547], ["O", 0.1678, 0.6151, 0.7531], ["O", 0.9048, 0.9318, 0.6873], ["O", 0.7024, 0.2687, 0.8763], ["H", 0.6108, 0.5762, 0.2116], ["H", 0.6749, 0.9092, 0.2519], ["H", 0.069, 0.9711, 0.2133], ["H", 0.3117, 0.1679, 0.3003], ["H", 0.8476, 0.7837, 0.9023], ["H", 0.1962, 0.7934, 0.8853], ["H", 0.456, 0.0775, 0.9303], ["H", 0.0717, 0.0447, 0.8075]]}, "structure_after_r2scan": {"lattice_angstrom": [[11.424, 0.0, 0.0], [-5.712, 9.894, 0.0], [0.0, 0.0, 28.73]], "sites_fractional": [["W", 0.1546, 0.6782, 0.0683], ["Se", 0.8216, 0.3448, 0.0098], ["Se", 0.8214, 0.3447, 0.1264], ["W", 0.3207, 0.0109, 0.0676], ["Se", 0.9878, 0.6772, 0.0105], ["Se", 0.9867, 0.6769, 0.1261], ["W", 0.1547, 0.1784, 0.0678], ["Se", 0.8208, 0.846, 0.0107], ["Se", 0.8217, 0.8451, 0.1267], ["W", 0.3211, 0.5117, 0.0683], ["Se", 0.9875, 0.1783, 0.0101], ["Se", 0.989, 0.1789, 0.1265], ["W", 0.4885, 0.8453, 0.0679], ["Se", 0.1545, 0.5117, 0.0101], ["Se", 0.1546, 0.5118, 0.1265], ["W", 0.4871, 0.3456, 0.0681], ["Se", 0.1535, 0.0106, 0.0095], ["Se", 0.1557, 0.0121, 0.1253], ["W", 0.6546, 0.6789, 0.0684], ["Se", 0.3209, 0.3456, 0.0098], ["Se", 0.3205, 0.3445, 0.1264], ["W", 0.8215, 0.0122, 0.0686], ["Se", 0.488, 0.6781, 0.01], ["Se", 0.4877, 0.6788, 0.1265], ["W", 0.6554, 0.1784, 0.0682], ["Se", 0.3211, 0.844, 0.0096], ["Se", 0.3225, 0.8458, 0.1256], ["W", 0.8209, 0.5107, 0.0681], ["Se", 0.4884, 0.1794, 0.0106], ["Se", 0.4872, 0.1779, 0.1259], ["W", 0.9876, 0.8444, 0.0681], ["Se", 0.6548, 0.5124, 0.0101], ["Se", 0.654, 0.5111, 0.126], ["W", 0.988, 0.345, 0.0683], ["Se", 0.6557, 0.012, 0.01], ["Se", 0.6543, 0.0116, 0.1265], ["O", 0.4623, 0.6401, 0.2771], ["O", 0.1448, 0.4666, 0.4161], ["O", 0.1565, 0.4528, 0.5039], ["O", 0.5195, 0.4537, 0.3067], ["Si", 0.797, 0.6668, 0.4514], ["Si", 0.288, 0.821, 0.3437], ["Si", 0.2699, 0.7819, 0.7518], ["O", 0.9975, 0.8049, 0.7462], ["O", 0.3919, 0.7576, 0.6457], ["Si", 0.2198, 0.4345, 0.4571], ["O", 0.1853, 0.5131, 0.6699], ["Si", 0.4252, 0.4912, 0.7522], ["O", 0.6042, 0.0593, 0.8274], ["O", 0.8578, 0.5006, 0.6264], ["Si", 0.4839, 0.106, 0.6299], ["O", 0.6247, 0.1612, 0.4942], ["Si", 0.1585, 0.4869, 0.7255], ["Si", 0.8899, 0.2895, 0.7717], ["O", 0.7376, 0.2928, 0.4277], ["O", 0.7397, 0.1825, 0.749], ["Si", 0.5394, 0.3883, 0.3537], ["O", 0.5952, 0.9046, 0.2567], ["O", 0.9463, 0.1974, 0.3437], ["Si", 0.1939, 0.2351, 0.6086], ["O", 0.1293, 0.3067, 0.5776], ["O", 0.3811, 0.5378, 0.4568], ["Si", 0.9257, 0.0492, 0.3574], ["O", 0.1783, 0.1053, 0.5788], ["Si", 0.8883, 0.492, 0.572], ["B", 0.6214, 0.2023, 0.4502], ["O", 0.6783, 0.9196, 0.7756], ["Si", 0.8023, 0.4364, 0.4009], ["O", 0.4213, 0.8084, 0.7588], ["O", 0.0358, 0.0162, 0.2245], ["O", 0.8925, 0.7626, 0.4926], ["O", 0.158, 0.7123, 0.6293], ["O", 0.8939, 0.4115, 0.8012], ["O", 0.5873, 0.0544, 0.6459], ["Si", 0.7158, 0.0703, 0.7905], ["Si", 0.2212, 0.8084, 0.2448], ["O", 0.4686, 0.4644, 0.7011], ["O", 0.1148, 0.731, 0.9031], ["B", 0.0583, 0.9835, 0.5764], ["O", 0.995, 0.0085, 0.3158], ["O", 0.5957, 0.8011, 0.6955], ["O", 0.8382, 0.0919, 0.6467], ["O", 0.8156, 0.7519, 0.4038], ["O", 0.0994, 0.1713, 0.6549], ["O", 0.0131, 0.3544, 0.7352], ["O", 0.9401, 0.6362, 0.5474], ["Si", 0.1003, 0.3006, 0.3249], ["O", 0.7702, 0.9357, 0.3658], ["O", 0.1272, 0.4542, 0.3261], ["Si", 0.7534, 0.516, 0.6597], ["O", 0.0762, 0.8701, 0.6586], ["O", 0.4183, 0.8159, 0.324], ["O", 0.9958, 0.4407, 0.5703], ["O", 0.9029, 0.7627, 0.9202], ["O", 0.1437, 0.8367, 0.2078], ["O", 0.8254, 0.6688, 0.6801], ["O", 0.3362, 0.9581, 0.3723], ["O", 0.3489, 0.3443, 0.6215], ["O", 0.7336, 0.1312, 0.5699], ["O", 0.8832, 0.559, 0.8696], ["O", 0.7026, 0.4048, 0.7012], ["O", 0.4862, 0.4355, 0.3986], ["O", 0.8763, 0.1667, 0.8068], ["Si", 0.5359, 0.7638, 0.6434], ["O", 0.5651, 0.6982, 0.3966], ["O", 0.33, 0.7589, 0.2386], ["Si", 0.9775, 0.7174, 0.8819], ["O", 0.6199, 0.4805, 0.6294], ["O", 0.5277, 0.1699, 0.5781], ["O", 0.1931, 0.282, 0.4529], ["O", 0.1629, 0.0378, 0.7895], ["O", 0.244, 0.0992, 0.2796], ["O", 0.9415, 0.4726, 0.3752], ["O", 0.0104, 0.0698, 0.4053], ["Si", 0.4543, 0.7773, 0.2736], ["O", 0.521, 0.2469, 0.7479], ["Si", 0.5837, 0.6049, 0.2844], ["Si", 0.6617, 0.2106, 0.5472], ["O", 0.9457, 0.9691, 0.5994], ["O", 0.4351, 0.3923, 0.7901], ["Si", 0.0996, 0.092, 0.2729], ["O", 0.2173, 0.8411, 0.7926], ["Si", 0.1676, 0.1872, 0.408], ["Si", 0.575, 0.1568, 0.861], ["Si", 0.2106, 0.8584, 0.6543], ["Si", 0.2442, 0.6355, 0.632], ["O", 0.2015, 0.2813, 0.3611], ["Si", 0.1326, 0.4404, 0.5587], ["Si", 0.5274, 0.3223, 0.7961], ["O", 0.1904, 0.6852, 0.3724], ["O", 0.8343, 0.551, 0.4399], ["O", 0.2714, 0.4604, 0.7489], ["Si", 0.9495, 0.8161, 0.6946], ["Si", 0.7015, 0.0408, 0.6168], ["O", 0.2535, 0.5739, 0.5828], ["Si", 0.0948, 0.8752, 0.7911], ["O", 0.6378, 0.598, 0.4659], ["Si", 0.1003, 0.5218, 0.3723], ["O", 0.0012, 0.8096, 0.8362], ["O", 0.6968, 0.4338, 0.3623], ["O", 0.5033, 0.2182, 0.6676], ["O", 0.1993, 0.8209, 0.299], ["O", 0.4499, 0.2239, 0.3488], ["O", 0.6376, 0.8788, 0.6074], ["O", 0.1181, 0.2455, 0.2749], ["Si", 0.9472, 0.0415, 0.6489], ["B", 0.5783, 0.289, 0.7055], ["O", 0.4787, 0.2067, 0.836], ["Si", 0.3858, 0.1096, 0.3902], ["B", 0.9589, 0.7575, 0.5316], ["Si", 0.796, 0.4288, 0.8383], ["Si", 0.5529, 0.7933, 0.7496], ["O", 0.2594, 0.1172, 0.4112], ["Si", 0.5156, 0.5663, 0.43], ["O", 0.5232, 0.6471, 0.7684], ["O", 0.2679, 0.8591, 0.7054], ["O", 0.5032, 0.068, 0.9065], ["O", 0.4982, 0.1472, 0.4294], ["O", 0.6963, 0.7107, 0.3203], ["O", 0.3284, 0.9856, 0.6268], ["O", 0.6632, 0.6213, 0.2365], ["O", 0.6798, 0.4406, 0.8094], ["Si", 0.4798, 0.472, 0.6446], ["Si", 0.7122, 0.7752, 0.3713], ["O", 0.05, 0.8768, 0.5523], ["O", 0.4997, 0.6149, 0.627], ["O", 0.7545, 0.3737, 0.5468], ["O", 0.166, 0.6204, 0.7478], ["O", 0.9067, 0.9319, 0.6907], ["O", 0.7194, 0.2942, 0.8708], ["H", 0.625, 0.56, 0.2107], ["H", 0.6434, 0.8973, 0.2305], ["H", 0.0634, 0.9508, 0.2159], ["H", 0.3129, 0.1654, 0.2997], ["H", 0.8417, 0.7907, 0.9088], ["H", 0.1908, 0.8183, 0.9101], ["H", 0.4932, 0.1128, 0.9336], ["H", 0.1074, 0.0775, 0.7952]]}, "definitions": "The barrier for holes is the channel's valence edge less the insulator's, and that for electrons is the insulator's conduction edge less the channel's. By our own rule, the glass's valence edge passes over one filled level for every 20 anions, which in oxides usually puts it 0.2 to 0.7 eV under the highest, and with nitrogen can put it further. Its conduction edge passes over up to as many empty levels that are spread over fewer than ten atoms.", "run_times": ["r²SCAN and HSE06 on the channel in our DFT code, 2 runs (3 to 12 atoms): 24 to 45 s each on 16 vCPUs (AMD EPYC, Intel Xeon).", "melt, quench and vibrations of the glass with PET-MAD, 6 runs (118 atoms): 2,269 to 2,342 s each on 4 vCPUs (AMD EPYC).", "r²SCAN relaxation of the glass in our DFT code, 6 runs (118 atoms): 123 to 298 s each on 16 vCPUs (AMD EPYC).", "levels of the glass in our DFT code, once with HSE06 and twice with dielectric-dependent PBE0, 6 runs (118 atoms): 240 to 403 s each on 16 vCPUs (AMD EPYC, Intel Xeon).", "melt and quench of the film with PET-MAD, 16 runs (142 atoms): 2,464 to 4,456 s each on 4 vCPUs (AMD EPYC).", "relaxation of the sheet on the film with PET-MAD and D3, 16 runs (178 atoms): 464 to 859 s each on 4 vCPUs (AMD EPYC).", "r²SCAN+rVV10 relaxation of the stack in our DFT code, 16 runs (178 atoms): 74 to 267 s each on 16 vCPUs (AMD EPYC, Intel Xeon)."]}